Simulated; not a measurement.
{"formula": "MnP2O7", "space_group": "P-1", "property": "magnetic ordering temperature, exchange couplings and magnons", "method": {"name": "r²SCAN+U (U = 1.7 eV on Mn) fit to collinear orders' energies, with a classical Monte Carlo", "program": "The DFT code and UppASD 6.0.2", "known_error": "On oxides and fluorides with a U it was mostly too low, and came within a quarter of the measured ordering temperature for 7 of 9 in our first test but only 1 of 11 in a second, where it gave 0.1 to 2 times the measured one, and it was far too high for a ferromagnetic iodide."}, "notes": ["These values belong to the calculated collinear order, which may well not be the real one, and another order would have others.", "The couplings are from the energies of collinear orders, with the relaxed crystal held. 24 runs were made, in cells of up to 40 atoms. The k-meshes have 24 to 45 points.", "The model leaves out anisotropy, which can hold a collinear order against a small gain.", "The Curie–Weiss temperature is much rougher than an ordering temperature, and can have the wrong sign where couplings compete.", "A coupling's neighbours are the number of such pairs that an atom of its first site has, on average.", "With the same couplings, quantum spins S would have mean-field and Curie–Weiss temperatures (S + 1)/S times as large as these classical ones.", "With a U the couplings and magnons may still be too strong. Classical spins order too low, which can hide that in the temperature.", "The remaining notes are on the crystal's structure and ground state.", "In our tests on oxides, the gap in r²SCAN with a U missed measured ones by 0.5 eV on average, and was about as often too wide as too narrow.", "r²SCAN+U can choose the wrong magnetic order, or give one to a crystal that really has none."], "caution": "Some of these results are doubtful; see the notes after them.", "structure": {"cell": {"a": 4.831, "b": 6.634, "c": 8.208, "alpha": 113.12, "beta": 89.53, "gamma": 90.6}, "sites": [["Mn", "2i", 0.2454, 0.2762, 0.2378], ["P", "2i", 0.2513, 0.3961, 0.6584], ["P", "2i", 0.2667, 0.0572, 0.8237], ["O", "2i", 0.0535, 0.5441, 0.3116], ["O", "2i", 0.0789, 0.8617, 0.7299], ["O", "2i", 0.3491, 0.3254, 0.4688], ["O", "2i", 0.1533, 0.2178, 0.9998], ["O", "2i", 0.2802, 0.1784, 0.6921], ["O", "2i", 0.436, 0.0086, 0.1632], ["O", "2i", 0.4386, 0.5699, 0.7889]], "relaxed_in": "r²SCAN+U (U = 1.7 eV on Mn)", "starting_structure": "a calculated one from the Materials Project"}, "values": {"curie_temperature_K": null, "mean_field_temperature_K": null, "curie_weiss_temperature_K": 8.2, "model_keeps_the_order": false, "magnon_bandwidth_meV": null, "mean_spins_with_what_they_induce_μB": {"Mn": 3.0}, "chief_couplings": [{"pair": "Mn–Mn", "distance_Å": 4.79, "neighbours": 1, "J_meV": -0.8}, {"pair": "Mn–Mn", "distance_Å": 4.79, "neighbours": 1, "J_meV": -0.05}, {"pair": "Mn–Mn", "distance_Å": 4.84, "neighbours": 1, "J_meV": 0.78}, {"pair": "Mn–Mn", "distance_Å": 4.84, "neighbours": 2, "J_meV": 0.66}, {"pair": "Mn–Mn", "distance_Å": 4.84, "neighbours": 1, "J_meV": 0.46}, {"pair": "Mn–Mn", "distance_Å": 6.24, "neighbours": 2, "J_meV": -0.02}, {"pair": "Mn–Mn", "distance_Å": 7.04, "neighbours": 1, "J_meV": 0.05}, {"pair": "Mn–Mn", "distance_Å": 7.13, "neighbours": 1, "J_meV": 0.04}, {"pair": "Mn–Mn", "distance_Å": 8.17, "neighbours": 2, "J_meV": 0.13}, {"pair": "Mn–Mn", "distance_Å": 8.21, "neighbours": 2, "J_meV": 0.04}]}, "ground_state": {"method": "r²SCAN+U", "program": "dft", "energy_above_hull_meV_per_atom": 9, "magnetic_order": "ferromagnetic", "kind_of_order_is_decided_in_this_method": false}, "notes_on_the_results": {"notes": ["They are fitted to E = −Σ J e·e over pairs of unit vectors, so a positive J favours parallel spins. There are 13 couplings, out to 8.3 Å, which take in those of longer bonds. Of the couplings, 2 are too small to tell from none, and taken as none. The fit has no separate term for one bond within that reach, at 8.25 Å, so its coupling is either missing or taken in by others. The fit misses the energies by 0.01 meV per spin, where those energies span 3.0 meV per spin. One of the orders lies 0.17 meV per spin below the calculated order.", "All of one atom's couplings add up to: Mn +2.11 meV.", "Cooled in UppASD, the model ends in a spiral with a period of about 25 Å, 0.28 meV per spin below this order. That gain is 20.7% of the cooled state's energy. In that state the Mn–Mn pairs at 4.79 Å that are parallel in this order have a mean cosine of +0.02, and the Mn–Mn pairs at 4.84 Å that are parallel in this order have a mean cosine of +0.62.", "In a classical Monte Carlo (UppASD) the cooled state orders at 5.5 K, against 10 K in mean field. Since that state isn't the collinear order that was calculated, neither of its temperatures is given as a value.", "The remaining notes are on the crystal's structure and ground state.", "The crystal's relaxation moved far from the starting structure.", "The crystal lies 9 meV per atom above another structure of this formula, one from the Materials Project in space group P-1 too but with its atoms arranged differently.", "The magnetic order is undecided, since the lowest states are too close to rank with confidence.", "The gap depends on the order: in r²SCAN+U and on the same k-points, another state, with opposed spins and no net moment, has a gap that is 0.09 eV wider."]}, "run_times": {"this_property": ["r²SCAN+U single point, 24 runs (spin-polarised): from 8 s to 26 s (both of those: 40 atoms, 24 k-points) on 16 vCPUs, summing to 6.2 min.", "UppASD, classical Heisenberg Monte Carlo temperature scan with the model's ground state (2 spins and 14 couplings per cell, supercells of some thousands of spins): 36 s on 16 vCPUs (Intel Xeon).", "Together these used 1.8 vCPU-hours."]}}